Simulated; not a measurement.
{"formula": "Na2CuNiF6", "space_group": "P2_1/c", "property": "band gap", "method": {"name": "HSE06, without phonons or spin–orbit coupling", "program": "dft", "known_error": "In our tests on 44 magnetic insulators of 3d metals, HSE06 missed the measured gap, mostly an edge of absorption, by 0.7 eV on average, and was usually too wide."}, "notes": ["Excitations within a partly filled d shell can absorb light far below this gap.", "Coordinates of k are in the reciprocal axes of the conventional cell.", "The remaining notes are on the crystal's structure and ground state.", "r²SCAN+U can choose the wrong magnetic order, or give one to a crystal that really has none."], "values": {"band_gap_eV": 4.27, "gap_type": "indirect", "valence_top_at": "Γ", "conduction_bottom_at": "zone-boundary point k = (0.5, 0.5, −0.5)", "least_direct_gap_eV": 4.35, "least_direct_gap_at": "zone-boundary point k = (0.5, 0.5, −0.5)", "sizes_of_the_largest_moments_within_atomic_spheres_μB": {"Ni": 1.74, "Cu": 0.82}}, "structure": {"cell": {"a": 5.23, "b": 5.435, "c": 9.53, "beta": 122.14}, "sites": [["Na", "4e", 0.2237, 0.0582, 0.745], ["Cu", "2a", 0, 0, 0], ["Ni", "2d", 0.5, 0, 0.5], ["F", "4e", 0.1396, 0.2092, 0.4472], ["F", "4e", 0.2324, 0.6991, 0.4385], ["F", "4e", 0.3756, 0.0409, 0.2674]], "relaxed_in": "r²SCAN+U (U = 2.4 eV on Ni)", "starting_structure": "a calculated one from the Alexandria database"}, "ground_state": {"method": "r²SCAN+U", "program": "dft", "energy_above_hull_meV_per_atom": 10, "band_gap_eV": 1.32, "magnetic_order": "antiferromagnetic"}, "run_times": {"this_property": ["HSE06 single point with band energies (20 atoms, 36 k-points, bands at 6 k-points, spin-polarised): 79 s on 16 vCPUs (Intel Xeon)."]}}